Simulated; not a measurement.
{"formula": "BaLa2PtO5", "space_group": "P4/mbm", "property": "a calculation that gave no result", "of": {"calculation": "a search for hops in a learned potential", "settings": {"ion": "Ba", "by": "interstitial"}}, "method": {"name": "a search for hops in a learned potential, for the crystal as relaxed in r²SCAN", "program": "UPET 0.3.1, and the DFT code"}, "notes": ["The remaining notes are on the crystal's structure and ground state.", "In our tests on compounds of Rh, Ir, Pd, Pt or Au with oxygen or a halogen, the gap in r²SCAN was typically 30 to 50% narrower than HSE06's, which may itself be too wide.", "With spin–orbit coupling a gap in r²SCAN is usually too narrow, so it needn't be nearer the real one than the gap without."], "structure": {"cell": {"a": 6.908, "c": 5.945}, "sites": [["Ba", "2a", 0, 0, 0], ["La", "4h", 0.1753, 0.6753, 0.5], ["Pt", "2d", 0, 0.5, 0], ["O", "2b", 0, 0, 0.5], ["O", "8k", 0.3586, 0.8586, 0.2464]], "relaxed_in": "r²SCAN", "starting_structure": "a measured one from the Crystallography Open Database"}, "ground_state": {"method": "r²SCAN", "program": "dft", "energy_above_hull_meV_per_atom": 0, "magnetic_order": "none"}, "notes_on_the_results": {"notes": ["No barrier is given for interstitial Ba, since the search in the learned potential failed to reach the saddle of a hop that may decide the barrier, and a second search, in PET-OMat, gave no sound path either. So DFT had no sound path to calculate. The search ran in the learned potential PET-MAD, in a supercell of 72 atoms that repeats every 11.4 Å, with the crystal's lattice held. The interstitial and its saddles were then relaxed again in a cell of 288 atoms (18.2 Å), whose energies are given. The potential has no notion of charge. The interstitial is at (0.18, 0.10, 0.00), with 6 O at 2.50 to 2.83 Å, 2 Pt at 2.69 to 3.07 Å and 1 Ba at 2.86 Å. Energies are counted from the interstitial's lowest form. The lowest hops are one of 4.13 Å along ⟨110⟩, with its saddle at 1.48 eV; one in which 2 atoms move, but not in step, by 6.11 and 3.52 Å, at 3.12 eV; one of 5.94 Å along c, at 3.19 eV; one of 6.27 Å, at 3.53 eV in the smaller cell; one in which 2 atoms move, but not in step, by 6.11 and 4.71 Å, at 3.55 eV in the smaller cell. A saddle that is given only for the smaller cell couldn't be followed into the larger. Of 24 candidate hops, 6 were followed to a saddle. The search dropped 1 of the 24 beforehand, for lying over about 5 eV halfway or for sliding to another resting place. As the potential relaxes them, without DFT, the hops that it followed to a saddle cross the crystal in all three directions at 3.12 eV, which is at best an upper limit. That figure doesn't count as a value. Halfway along, and roughly relaxed by the potential in the smaller cell, 2 hops whose saddles weren't reached lie at −0.17 eV (under the lowest form that was found) and 0.02 eV. The search broke down there, so that is no result. The search was then repeated with PET-OMat as the potential. As the potential relaxes them, without DFT, the hops that it followed to a saddle cross the crystal along ⟨110⟩ at 1.68 eV, which fails a check and may be far off. That figure doesn't count as a value. As the potential relaxes it, a form of the interstitial has equivalent places 0.7 Å apart, which the search counts as one. No saddle was sought for the step between them, so if the path needs that step, the barrier may be higher. Halfway along, and roughly relaxed by the potential in the smaller cell, one hop whose saddle wasn't reached lies at 0.96 eV (though its saddle is probably over 1.65). The search broke down there, so that is no result. Its band had its highest image at 2.98 eV when given up, which is no result either. Every barrier, place, length and energy here, but the perfect crystal's, comes from structures that the learned potential relaxed and DFT didn't. Fixed settings of the search for hops, unless a run says otherwise: BFGS relaxes the defect's forms to 0.015 eV/Å or for 150 steps, whichever comes first. Each hop is first relaxed halfway along, in up to 5 of the roomiest ways past the atoms in between. Only hops that may bear on a barrier, and a few more, get a band, by one of those ways. Another way gets one only if its middle lies below that band's top, so a lower way can be missed. A band starts with 5 to 9 images between its ends, and has springs of 1 eV/Å² and the improved tangent. FIRE moves it to 0.3 eV/Å or for 25 steps, and then, with its top image climbing and looser limits for the others, to 0.04 eV/Å or for 80 steps. A band that passes a resting place is split there. A top image that hasn't settled is then moved on its own, by BFGS. A hop is given up if its ends relax to other places, if over 0.12 eV/Å is left on its top image, or if an atom jumps over 2.2 Å between images. In a larger cell BFGS relaxes each form and saddle to 0.01 eV/Å or for 110 steps, with a saddle kept from moving along its unstable mode, or along its band if none is found. It counts as lost there if its fastest atom's distance to one of its 4 nearest neighbours changes by over 0.3 Å. Any band still running 120 minutes into the search is stopped, and so is any relaxation at 180 minutes. Fixed settings of the denser bands in PET-MAD: up to 12 hops that still have no saddle, and may decide the easiest path or the barrier that was asked for, get such bands from two starts, and keep the lower. Those have 7 to 35 images between their ends, whatever number the run has set, and springs of 5 eV/Å². FIRE moves them whole for up to 250 steps, and only then do their top images climb, by BFGS. They are given up 220 minutes into the search, and in this potential the search's other two limits on time are 180 minutes longer than usual. Within one search, any second potential only recalculates the energies, with no atom moved, and its figures aren't given here."]}, "run_times": {"this_calculation": ["The learned potential PET-MAD, relaxations and nudged elastic bands for an interstitial's hops, then single points of the smaller cell in PET-OMat (73 atoms, at least 6 paths, minima and saddles relaxed again with 289 atoms): 3.0 h on 16 vCPUs (Intel Xeon).", "The learned potential PET-OMat, relaxations and nudged elastic bands for an interstitial's hops, then single points of the smaller cell in PET-MAD (73 atoms, at least 6 paths, minima and saddles relaxed again with 289 atoms): 4.1 h on 16 vCPUs (AMD EPYC).", "Together these used 113 vCPU-hours."]}}